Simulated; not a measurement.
{"formula": "C4H12Cl9NW3", "space_group": "P-3m1", "property": "electric field gradients and quadrupole couplings", "method": {"name": "r²SCAN+rVV10", "program": "dft", "known_error": "In our tests on 74 crystals, none a known magnet or with a U, 83 quadrupole couplings lay typically 10% from the measured ones, but small ones can be far off, and in four salts with nearly degenerate d orbitals Fe's Mössbauer splittings were mostly 1.6 to 3 times too large."}, "notes": ["The gradients are for atoms at rest. Vzz is the tensor's principal value of largest size. A coupling is the size of eQVzz/h, for the isotope's tabulated quadrupole moment Q (Stone, IAEA, INDC(NDS)-0833, 2021). A site's number counts its element's sites in the structure's order.", "Spin–orbit coupling is left out, which can move the gradients at and beside W. In our tests it moved some heavy elements' by next to nothing, and Bi's in Bi₂Se₃ by over half.", "We haven't compared a gradient at W with measurement, so the known error doesn't cover it.", "The gradients are those of the magnetic state, whose order, uneven filling of the orbitals or slight distortion can give a site a gradient or an asymmetry that the structure's symmetry forbids. Where it makes a site's atoms differ, the largest is given. An NQR line leaves out the hyperfine field of that order, which would split it.", "Our tests had no ²H, and no ¹⁴N in a molecule. Where water or a CH₃, NH₃ or NH₄ group turns, a measured coupling is an average, and can be far smaller.", "The remaining notes are on the crystal's structure and ground state.", "Without a U, the gap in r²SCAN+rVV10 of a compound with moments on an open d shell can be several times too narrow.", "The magnetic orders were compared without spin–orbit coupling, which is strong on W, and can change which is lowest.", "r²SCAN+rVV10 can choose the wrong magnetic order, or give one to a crystal that really has none."], "values": {"sites": {"N": {"Vzz_1e21_V_per_m2": 0.042, "asymmetry": 0.0, "isotope": "14N", "quadrupole_coupling_size_MHz": 0.021, "highest_NQR_line_MHz": 0.016}, "H1": {"Vzz_1e21_V_per_m2": 2.74, "asymmetry": 0.08, "isotope": "2H", "quadrupole_coupling_size_MHz": 0.189, "highest_NQR_line_MHz": 0.146}, "H2": {"Vzz_1e21_V_per_m2": 2.7, "asymmetry": 0.1, "isotope": "2H", "quadrupole_coupling_size_MHz": 0.186, "highest_NQR_line_MHz": 0.144}, "H3": {"Vzz_1e21_V_per_m2": 2.74, "asymmetry": 0.09, "isotope": "2H", "quadrupole_coupling_size_MHz": 0.189, "highest_NQR_line_MHz": 0.146}, "W": {"Vzz_1e21_V_per_m2": -8.82, "asymmetry": 0.11}, "C1": {"Vzz_1e21_V_per_m2": 4.13, "asymmetry": 0.0}, "C2": {"Vzz_1e21_V_per_m2": 4.19, "asymmetry": 0.03}, "Cl1": {"Vzz_1e21_V_per_m2": -13.3, "asymmetry": 0.53, "Vzz_axis": "at 89° to its shortest bond (to W)", "isotope": "35Cl", "quadrupole_coupling_size_MHz": 26.3, "highest_NQR_line_MHz": 13.8}, "Cl2": {"Vzz_1e21_V_per_m2": -13.0, "asymmetry": 0.31, "Vzz_axis": "at 90° to its shortest bond (to W)", "isotope": "35Cl", "quadrupole_coupling_size_MHz": 25.7, "highest_NQR_line_MHz": 13.1}, "Cl3": {"Vzz_1e21_V_per_m2": 16.7, "asymmetry": 0.05, "Vzz_axis": "towards a neighbouring W", "isotope": "35Cl", "quadrupole_coupling_size_MHz": 33.0, "highest_NQR_line_MHz": 16.5}}}, "structure": {"cell": {"a": 10.676, "c": 8.427}, "sites": [["N", "2d", "1/3", "2/3", 0.286], ["H", "6i", 0.2776, 0.7224, 0.0672], ["H", "6i", 0.4087, 0.5913, 0.4743], ["H", "12j", 0.1267, 0.4798, 0.3013], ["W", "6i", 0.0916, 0.9084, 0.863], ["C", "2d", "1/3", "2/3", 0.1085], ["C", "6i", 0.4096, 0.5904, 0.3452], ["Cl", "6g", 0.3194, 0, 0], ["Cl", "6i", 0.1041, 0.8959, 0.321], ["Cl", "6i", 0.1992, 0.8008, 0.6958]], "relaxed_in": "r²SCAN+rVV10", "starting_structure": "a calculated one from the Materials Project"}, "ground_state": {"method": "r²SCAN+rVV10", "program": "dft", "energy_above_hull_meV_per_atom": 74, "magnetic_order": "antiferromagnetic"}, "notes_on_the_results": {"notes": ["By Löwdin's projections, Cl1's p orbital along the axis of Vzz holds 1.92 electrons, and the two across it 1.68 each on average; Cl2's p orbital along the axis of Vzz holds 1.90 electrons, and the two across it 1.67 each on average; Cl3's p orbital along the axis of Vzz holds 1.66 electrons, and the two across it 1.94 each on average. These counts move charge from anions to cations, so they compare only between sites with like neighbours, and to about 0.03 electron. In our tests such counts followed large changes of a gradient, but not always those of about 10%."]}, "run_times": {"this_property": ["r²SCAN+rVV10 single point with electric field gradients (58 atoms, 60 k-points, spin-polarised): 3.6 min on 16 vCPUs (Intel Xeon).", "r²SCAN+rVV10 single point (58 atoms, 60 k-points, spin-polarised): 2.1 min on 16 vCPUs (Intel Xeon).", "Together these used 91 vCPU-minutes."]}}